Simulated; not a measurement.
{"material": "P6₃/mmc Sm(0001) on P-3m1 Ag₂F(01-11)", "family": "joints between two conductors", "design": {"substrate": "Ag2F", "film": "Sm", "fit": 1}, "method": "Our DFT code. r²SCAN+rVV10 with PAW at 480 eV and a dipole correction, on two stoichiometric slabs that meet at one interface, in vacuum. Each slab is about 12 Å thick. The learned potential PET-MAD, with D3, thins the strained film, relaxes each slab's far face, and searches the placings of a few stored endings. It moves a magnetic metal, and some other magnets, only as a whole, and those thin as a usual metal does. For up to three pairs of endings, DFT then relaxes up to 6 Å on each side of the interface, with the rest of the film rigid, and the same atoms of each slab alone. The values are those of the pair with the highest work of separation less the cost of its two cuts, which is the potential's less what the bare slabs gain in DFT. The crystals were relaxed once beforehand in VASP's r²SCAN+rVV10, and PET-MAD ranked their faces.", "check_against_measurements": {"summary": "The works were compared with published values for 30 pairs. The 6 pairs of solid elements, whose values rest on estimated surface energies, were 0.27 J/m² off (root mean square), but the 24 of a metal on a carbide, nitride or boride, mostly measured as liquid drops and then raised by 28% (the median by which the solid metals' calculated surface energies exceed their liquids' measured surface tensions), were 1.3 J/m² too high on average, and their differences hardly beat predicting none (1.15 against 1.26 J/m²). The work functions of 41 faces, nearly all of elements, were 0.31 eV off, and 0.11 eV too low on average. Works between other compounds, and the distance, are unchecked. About a fifth of the library was added after this comparison: most of its magnets, ordered alloys and semimetals, every crystal of over 24 atoms, and those with Pr, Nd or a noble gas.", "properties": {"work of separation": {"bar": "missed, with an error in a change of 1.18 J/m², against a bar of 0.45 and 1.44 for predicting no change", "least_change_taken_as_resolved": "1.45 J/m²"}, "contact potential": {"bar": "missed, with an error in a change of 0.41 eV, against a bar of 0.30 and 0.82 for predicting no change", "least_change_taken_as_resolved": "0.45 eV"}}}, "known_limit": "Where our DFT code holds a lanthanide's 4f shell in the core, it uses pslibrary's PAW files with an added f projector. That projector was set by agreement with VASP, so a repeat in VASP isn't wholly independent.", "no_result": "In the learned potential PET-MAD the two crystals' atoms mix at once, so the search found no abrupt interface."}